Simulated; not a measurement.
{"formula": "Cs2CuCl4", "space_group": "Pnma", "property": "sound speeds, the Debye temperature, and rough estimates of the thermal conductivity", "method": {"name": "Christoffel's equation for sound, starting from the crystal as relaxed in BEEF-vdW", "program": "VASP 6.6.1", "run_in": "BEEF-vdW", "by_quantity": ["Debye temperature, longitudinal speed of sound, transverse speed of sound: BEEF-vdW, from the elastic constants"], "in_general": "The elastic constants, from strained cells in the ground state's own method, give the speeds and the Debye temperature. Cahill's model gives the conductivity of a glass, and Slack's formula a rough one for the crystal, with no scattering calculated and the anharmonicity guessed from Poisson's ratio. In our test on 51 measured crystals, with r²SCAN's elastic constants, Slack's was typically off by a factor of 2.6, either way. The ground state's own program gives the stresses. Our own scripts fit the elastic constants to them, and apply the published formulas."}, "caution": "Some of these results are doubtful; see the notes after them.", "values": {"longitudinal_sound_speed_of_a_polycrystal_in_km/s": 2.32, "shear_sound_speed_of_a_polycrystal_in_km/s": 1.13, "Debye_mean_of_the_sound_speeds_in_km/s": 1.26, "highest_sound_speed_in_any_direction_in_km/s": 2.54, "lowest_sound_speed_in_any_direction_in_km/s": 0.65, "acoustic_impedance_of_a_polycrystal_in_MRayl": 7.2, "Debye_temperature_from_the_elastic_constants_in_K": 113, "least_lattice_thermal_conductivity_at_300_K_by_Cahill's_model_in_W/(m_K)": 0.23, "lattice_thermal_conductivity_at_300_K_by_Slack's_formula_in_W/(m_K)": 0.1}, "structure": {"cell": {"a": 10.108, "b": 7.875, "c": 12.733}, "sites": [["Cs", "4c", 0.0099, 0.25, 0.1728], ["Cs", "4c", 0.1329, 0.25, 0.6027], ["Cu", "4c", 0.2278, 0.25, 0.9183], ["Cl", "4c", 0.0054, 0.25, 0.8801], ["Cl", "4c", 0.3441, 0.25, 0.0734], ["Cl", "8d", 0.2137, 0.0111, 0.359]], "relaxed_in": "BEEF-vdW", "starting_structure": "a measured one from the Crystallography Open Database"}, "notes_on_the_results": {"notes": ["Sound, from the elastic constants by VASP's BEEF-vdW: in a polycrystal 2.32 km/s lengthwise and 1.13 in shear, from a bulk modulus of 11.4 GPa, a shear modulus of 3.9 GPa and a density of 3.09 g/cm³. Its acoustic impedance is 7.2 MRayl.", "The three waves' speeds in km/s are 2.54, 1.26 and 1.18 along a; 2.54, 1.18 and 0.65 along b; 2.50, 1.26 and 0.65 along c. Over all directions they range from 0.65 to 2.54.", "Debye temperature: 113 K, from a mean speed of 1.26 km/s, which is over the single crystal's directions and weights the slowest waves most.", "Cahill's model gives 0.23 W/(m K) at 300 K for the conductivity that its lattice would have as a glass, which is roughly the least that it could have.", "Slack's formula gives 0.08 W/(m K) at 300 K, for 28 atoms in the primitive cell and a Grüneisen parameter of 2.09, which is only guessed from Poisson's ratio, 0.34. No scattering of phonons was calculated. That is under the value for a glass, so one of the two estimates has failed here."]}, "run_times": {"this_calculation": ["The learned potential PET-OMat, finite-difference Hessian to precondition DFT's relaxation, 7 runs (28 atoms): 16 to 20 s each on 4 vCPUs (Intel Xeon), summing to 2.1 min.", "VASP, BEEF-vdW relaxation in a fixed cell for the elastic constants, 7 runs (28 atoms, 240 k-points, spin-polarised): from 62 min (2 steps) to 6.0 h (6 steps) on 32 vCPUs, summing to 24 h.", "VASP, BEEF-vdW single point for the elastic constants (28 atoms, 240 k-points, spin-polarised): 46 min on 32 vCPUs (AMD EPYC).", "Together these used 805 vCPU-hours."]}}